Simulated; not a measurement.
{"what": "The passage of one In atom through graphene with a single C vacancy, at 6% biaxial tension.", "series": ["Metals through graphene with a single C vacancy, at 6% biaxial tension (the metal changes)", "In through graphene with a single C vacancy, under biaxial tension (the strain changes)"], "method": "Plane-wave PAW DFT in our DFT code, with a smooth cutoff about 390 eV, Gaussian smearing of 0.05 eV, a dipole correction and a search for lower electronic states at each minimum and top. Structures, and every value that names no other method, are from r²SCAN+rVV10 on a shifted 2×2 k-mesh, at its own lattice constant. The values of HSE06+rVV10, rev-vdW-DF2, RPBE are single points at those structures, and not their own minima or saddles. HSE06's rVV10 has our DFT code's own fitted damping. RPBE has no dispersion. Each value under energies includes the change that r²SCAN+rVV10 gave on a shifted 4×4 k-mesh. The periodic cell is neutral, with one guest, and the sheet free-standing, with no substrate, metal film or field. Energies are static, with no zero-point or thermal terms, and with collinear spin and no spin–orbit coupling.", "search": "The learned potential PET-MAD-S 1.6 proposed the structures: it dropped the atom on up to ten spots of each face (or of one, where they're alike) and put it at 16 random places in the sheet, all within 2.3 Å of the defect's middle, and relaxed 3 ways through, of which 1 had its minima relaxed in DFT. The minima and tops given here were then relaxed in r²SCAN+rVV10, with every atom free and the cell fixed, the tops by a climbing elastic band. The atom was also dropped into the widest channel in r²SCAN+rVV10 itself. The path is the lowest over all those hops, which may be joined through copies by symmetry. Hops that looked far lower than the highest weren't climbed. No path was tried on which the atom stays behind in place of one of the sheet's, so a lower route may exist.", "lab_check": "The barriers are unchecked, as we found no measured one for a metal's passage through a known opening. Against related measurements, mostly on supported sheets or bulk crystals, r²SCAN+rVV10 missed two of our marks. Taking a top under the free atom's energy plus 0.3 eV as passable, it gave 4 of 5 reported outcomes (3 of them inferred with DFT's help), but not the only one that was blocked, Au at bilayer silica. For K on graphene it gave a binding 46% (0.46 eV) stronger, and a height just over 7% lower, than those on graphite, against marks of 25% and 7%. It met our marks on 6 bond lengths in graphene's holes (1.2% off on average; 4 are EXAFS fits of N-doped carbon powders) and on adatoms' sites and magnetism (5 of 6 right, but not Co's site).", "known_errors": "The search can miss a lower path or minimum. A second one, with other random starts and twice the effort, moved 5 of 58 random cases' barriers by over 0.1 eV: one down by 0.4 eV (53%), and four up by 8 to 14%. Another learned potential led DFT to a barrier over 0.1 eV lower in 2 of 27 (by 4 to 5%), and to such a deeper minimum in 1 of 28 (by 7% of its binding). Cells about twice as large moved 10 barriers by 0.05 eV on average (1.5% of their mean, but 45% of the smallest), and their binding energies by up to 7%, though the cases that depend most on the k-mesh weren't among them. In 4 cases VASP, on the same structures, differed by up to 0.02 eV in the barrier (at most 8%) and up to 0.13 eV in the binding energy (29% of that one).", "definitions": "A minimum counts if the guest has pulled none of the sheet's atoms from its place and lies within 3.1 Å of the defect's axis, or else only where no other was found. A landing is the lowest such one that an atom dropped from that side relaxed into, which can lie within the sheet, or at which the proposed paths stopped at over 0.5 Å from the middle on that side, if the way from there has the same top. A barrier is the path's top over that landing, so it leaves out the energy to get away again afterwards. The binding energy is the free atom's and the empty sheet's, less that of the deepest minimum that counts, which needn't lie on the path. A height is over the sheet's middle plane, as that lies about the atom. The solid metal is tetragonal In.", "empty_sheet": {"cell": "C71", "unstrained_lattice_constant_A": 2.455, "faces_are_alike": true, "widest_straight_channel_radius_to_the_nuclei_A": 1.75, "buckling_A": 0.0, "cell_moment_muB": {"r²SCAN+rVV10": 2.0, "HSE06+rVV10": 2.0, "rev-vdW-DF2": 2.0, "RPBE": 2.0}, "work_function_of_the_upper_face_eV": 4.76, "about": "This is the lowest form that was found from starts near the plain cut. One whose atoms have hopped to other sites could be lower.", "largest_move_as_the_opening_relaxed_A": 0.28}, "free_atom_moment_muB": {"r²SCAN+rVV10": 1.0, "HSE06+rVV10": 1.0, "rev-vdW-DF2": 1.0, "RPBE": 1.0}, "outcome": "In r²SCAN+rVV10 the opening holds the atom 2.3 eV more tightly than the perfect sheet does, so getting away costs more than passing.", "energies": {"barrier_from_above_eV": {"r²SCAN+rVV10": 0.38, "HSE06+rVV10": 0.23, "rev-vdW-DF2": 0.54, "RPBE": 0.68}, "binding_energy_eV": {"r²SCAN+rVV10": 3.72, "HSE06+rVV10": 4.27, "rev-vdW-DF2": 3.72, "RPBE": 2.8}, "top_over_the_free_atom_eV": {"r²SCAN+rVV10": -3.34, "HSE06+rVV10": -4.05, "rev-vdW-DF2": -3.18, "RPBE": -2.12}, "deepest_minimum_over_the_solid_metal_eV": {"r²SCAN+rVV10": -1.08}, "top_over_the_solid_metal_eV": {"r²SCAN+rVV10": -0.7}, "deepest_minimum_over_an_adatom_on_the_perfect_sheet_eV": {"r²SCAN+rVV10": -2.26, "HSE06+rVV10": -2.81, "rev-vdW-DF2": -2.28, "RPBE": -1.91}, "top_over_an_adatom_on_the_perfect_sheet_eV": {"r²SCAN+rVV10": -1.88, "HSE06+rVV10": -2.58, "rev-vdW-DF2": -1.74, "RPBE": -1.23}}, "agreement": {"barrier_from_above": "The 4 functionals span 0.45 eV (118% of r²SCAN+rVV10's value), and agree on the sign.", "binding_energy": "The 4 functionals span 1.47 eV (40% of r²SCAN+rVV10's value), and agree on the sign.", "top_over_the_free_atom": "The 4 functionals span 1.93 eV (58% of r²SCAN+rVV10's value), and agree on the sign."}, "rates": {"about": "log₁₀ of the passages a second of an atom at the upper landing, by Arrhenius's law with an assumed, and not calculated, attempt frequency of 10¹³ per second. It leaves out getting away on the far side, and the atom's leaving by easier ways.", "at_100_C": {"r²SCAN+rVV10": 7.9, "HSE06+rVV10": 9.9, "rev-vdW-DF2": 5.7, "RPBE": 3.8, "spread_in_decades": 6.1}, "at_400_C": {"r²SCAN+rVV10": 10.2, "HSE06+rVV10": 11.3, "rev-vdW-DF2": 9.0, "RPBE": 7.9, "spread_in_decades": 3.4}}, "landing_from_above": {"height_A": 0.94, "nearest_neighbours_A": {"C": [2.03, 2.03, 2.03]}, "guest_hirshfeld_moment_muB": 0.14, "guest_bader_charge_e": 1.19, "largest_move_of_a_sheet_atom_A": 0.31, "cell_moment_muB": {"r²SCAN+rVV10": 1.0, "HSE06+rVV10": 1.0, "rev-vdW-DF2": 0.0, "RPBE": 0.0}, "work_function_of_the_upper_face_eV": 4.65}, "top_of_the_path": {"height_A": 0.0, "nearest_neighbours_A": {"C": [1.94, 1.94, 1.94]}, "guest_hirshfeld_moment_muB": 0.07, "guest_bader_charge_e": 1.24, "largest_move_of_a_sheet_atom_A": 0.19, "cell_moment_muB": {"r²SCAN+rVV10": 1.0, "HSE06+rVV10": 1.0, "rev-vdW-DF2": 0.6, "RPBE": 0.92}, "work_function_of_the_upper_face_eV": 4.77, "energy_of_bending_the_sheet_alone_eV": 1.06}, "path": {"about": "From above to below, in r²SCAN+rVV10, without the finer mesh. Energies count from the landing from above, and the images' include the smearing's entropy.", "steps": [{"minimum_eV": 0.0, "height_A": 0.94, "nearest_neighbours_A": {"C": [2.03, 2.03, 2.03]}}, {"hop": "climbed", "top_eV": 0.38, "images_height_A": [0.94, 0.61, 0.0, -0.61, -0.94], "images_eV": [0.0, 0.15, 0.38, 0.15, 0.0], "images_cell_moment_muB": [1.0, 1.0, 1.0, 1.0, 1.0]}, {"minimum_eV": 0.0, "height_A": -0.94, "nearest_neighbours_A": {"C": [2.03, 2.03, 2.03]}}], "crosses_this_far_from_the_axis_A": 0.0}, "structures": {"about": "Cartesian positions in Å, from r²SCAN+rVV10, of the guest and of 24 of the sheet's atoms about its way.", "cell": [[15.612, 0.0, 0.0], [-7.806, 13.521, 0.0], [0.0, 0.0, 14.0]], "empty": ["C 1.52 -0.88 0.00", "C -1.30 2.32 0.00", "C 0.02 1.78 0.00", "C -1.31 3.82 0.00", "C 1.34 -2.29 0.00", "C 2.64 -3.04 0.00", "C 2.65 -0.02 0.00", "C 3.95 -0.77 0.00", "C 1.32 2.34 0.00", "C 2.62 1.53 0.00", "C 0.00 4.55 0.00", "C 1.32 3.83 0.00", "C 3.93 -2.27 0.00", "C 3.90 2.26 0.00", "C -3.96 -0.77 0.00", "C -3.94 -2.28 0.00", "C -2.65 -3.06 0.00", "C -2.66 -0.03 0.00", "C -1.53 -0.91 0.00", "C -3.90 2.25 0.00", "C -2.61 1.51 0.00", "C 0.00 -4.51 0.00", "C -1.36 -2.31 0.00", "C -0.01 -3.04 0.00"], "landing_from_above": ["In 0.00 0.00 1.09", "C 1.62 -0.93 0.29", "C -1.32 2.41 0.12", "C 0.00 1.87 0.29", "C -1.33 3.86 -0.02", "C 1.43 -2.35 0.11", "C 2.68 -3.09 -0.02", "C 2.74 -0.06 0.11", "C 4.01 -0.77 -0.02", "C 1.32 2.41 0.12", "C 2.65 1.53 0.11", "C 0.00 4.58 -0.03", "C 1.33 3.86 -0.02", "C 3.97 -2.29 -0.03", "C 3.91 2.26 0.02", "C -4.01 -0.78 -0.02", "C -3.97 -2.29 -0.03", "C -2.68 -3.09 -0.02", "C -2.74 -0.06 0.12", "C -1.62 -0.93 0.29", "C -3.91 2.26 0.02", "C -2.64 1.53 0.11", "C 0.00 -4.52 0.02", "C -1.43 -2.35 0.11", "C 0.00 -3.05 0.11"], "top_of_the_path": ["In 0.00 0.00 0.00", "C 1.68 -0.97 0.00", "C -1.33 2.45 0.00", "C 0.00 1.94 0.00", "C -1.34 3.90 0.00", "C 1.46 -2.37 0.00", "C 2.70 -3.11 0.00", "C 2.79 -0.08 0.00", "C 4.05 -0.78 0.00", "C 1.33 2.45 0.00", "C 2.66 1.54 0.00", "C 0.00 4.61 0.00", "C 1.35 3.90 0.00", "C 3.99 -2.30 0.00", "C 3.92 2.26 0.00", "C -4.05 -0.78 0.00", "C -3.99 -2.30 0.00", "C -2.70 -3.11 0.00", "C -2.79 -0.08 0.00", "C -1.68 -0.97 0.00", "C -3.92 2.26 0.00", "C -2.66 1.54 0.00", "C 0.00 -4.53 0.00", "C -1.46 -2.37 0.00", "C 0.00 -3.07 0.00"]}, "run_times": ["relaxation with r²SCAN+rVV10 in our DFT code (2 atoms): 4 s on 8 vCPUs (AMD EPYC).", "starting structures, relaxed by the learned potential PET-MAD-S 1.6 (71 atoms): 57 s on 4 vCPUs (AMD EPYC).", "r²SCAN+rVV10 relaxations in our DFT code, with searches for lower electronic states, 17 runs (71 to 72 atoms): 132 to 552 s each on 16 vCPUs (AMD EPYC, Intel Xeon).", "a search for resting places and paths, by the learned potential PET-MAD-S 1.6 (72 atoms): 191 s on 8 vCPUs (Intel Xeon).", "r²SCAN+rVV10 climbing elastic band in our DFT code, with a search for lower electronic states at its top (72 atoms): 687 s on 16 vCPUs (Intel Xeon).", "single points in our DFT code, with searches for lower electronic states, by r²SCAN+rVV10, rev-vdW-DF2, RPBE, 4 runs (1 to 72 atoms): 323 to 843 s each on 16 vCPUs (AMD EPYC, Intel Xeon).", "HSE06+rVV10 single point in our DFT code, started from r²SCAN+rVV10's, with searches for lower electronic states, 2 runs (72 atoms): 34 to 37 s each on one H100.", "single points in our DFT code, with searches for lower electronic states, by r²SCAN+rVV10 (71 atoms): 137 s on 16 vCPUs (Intel Xeon).", "HSE06+rVV10 single point in our DFT code, started from r²SCAN+rVV10's, with searches for lower electronic states, 2 runs (1 to 71 atoms): 25 to 27 s each on one H200.", "r²SCAN+rVV10 relaxation of the solid metal in our DFT code (1 atoms): 24 s on 8 vCPUs (AMD EPYC)."]}